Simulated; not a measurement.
{"material": "amorphous Nb₁O₁.₈₂N₀.₄₅ on 4H-SiC", "family": "amorphous insulators on GaN and silicon carbide", "design": {"channel": "4H-SiC", "host": "Nb", "guest": null, "share": 0.4, "nitrogen": 0.2}, "what": "one periodic stack of amorphous Nb₁O₁.₈₂N₀.₄₅ and 4H-SiC(0001), with two interfaces", "formula": "Nb29C120H24N15O62Si120", "method": "Quenched from the melt with the learned potential PET-MAD, and partly relaxed in r²SCAN with the channel's inner planes held. The barriers use this stack's line-up, HSE06 edges for the channel, and dielectric-dependent PBE0 edges for the vibrating glass. The channel is two mirrored halves, whose backs are capped with hydrogen and face each other across a gap.", "check_against_measurements": {"summary": "Barriers for holes were compared with 18 photoemission values from three groups, mostly of simple oxides on GaN. A change of insulator within one group's values was 0.63 eV off, against 1.03 eV for predicting no change, but among the metal oxides alone it was hardly better than predicting no change. Barriers for electrons failed the same check (1.6 eV off, no better than no change), and oxynitrides, the interface's own dipole and the other properties are unchecked.", "properties": {"barrier for holes": {"bar": "missed, with an error in a change of 0.63 eV, where 0.5 was allowed and predicting no change gives 1.03", "least_change_taken_as_resolved": "0.65 eV"}}, "failed": {"barrier for electrons": "an error in a change of 1.63 eV, against a bar of 0.50 and 1.60 for predicting no change"}}, "known_limit": "Against 12 measured cases on GaN and SiC, ten of this method's conduction edges were within about 0.8 eV, as often high as low. MgO's was about 3 eV too low, and that of an oxide of Al and Ti 1.5 eV too high. So a change in the barrier for electrons between insulators was no better than predicting none.", "caveats": ["By our own rule, a cell is partly crystallised if its cations' strongest Bragg peak is over half a perfect crystal's. Glassy ones have 0.15 to 0.4 of it, and some lie between.", "The hybrid's gaps of these glasses can miss those of real films by about 2 eV either way. Silica's is 9.9 eV against a measured 8.9 (Afanas'ev and Stesmans, 2000), and MgO's barriers on GaN are 2.3 eV for holes and 0.1 for electrons, against a measured 1.2 and 2.8 (Supardan and colleagues, 2019)."], "quench_ps": 14.4, "partly_crystallised": false, "strongest_bragg_peak_of_the_cations": 0.297, "barriers_ev": {"electrons": -0.44, "holes": 1.044}, "r2scan_gap_at_one_k_point_ev": 2.088, "largest_force_left_ev_angstrom": 0.123, "structure_from_learned_potential": {"lattice_angstrom": [[9.228, 5.328, 0.0], [-9.228, 5.328, 0.0], [0.0, 0.0, 46.068]], "sites_fractional": [["Si", 0.0023, 0.5007, 0.5954], ["Si", 0.1656, 0.8347, 0.5944], ["Si", 0.0019, 0.0041, 0.5956], ["Si", 0.1711, 0.3345, 0.5953], ["Si", 0.3334, 0.6716, 0.5956], ["Si", 0.3331, 0.1683, 0.5935], ["Si", 0.5066, 0.5062, 0.5956], ["Si", 0.6704, 0.8365, 0.5964], ["Si", 0.4994, 0.0028, 0.5943], ["Si", 0.6685, 0.3352, 0.5951], ["Si", 0.8362, 0.6722, 0.5956], ["Si", 0.8349, 0.1671, 0.594], ["C", 0.1669, 0.6688, 0.5809], ["C", 0.3325, 0.0009, 0.5808], ["C", 0.1678, 0.1683, 0.5808], ["C", 0.3369, 0.5044, 0.5826], ["C", 0.5025, 0.8364, 0.5825], ["C", 0.502, 0.3364, 0.5816], ["C", 0.6698, 0.6708, 0.5813], ["C", 0.8347, 0.001, 0.5811], ["C", 0.6681, 0.1691, 0.5813], ["C", 0.8346, 0.5023, 0.5826], ["C", 0.0014, 0.8371, 0.5814], ["C", 0.003, 0.3345, 0.5819], ["Si", 0.1666, 0.667, 0.5402], ["Si", 0.3327, 0.9997, 0.5399], ["Si", 0.1663, 0.1666, 0.5401], ["Si", 0.3341, 0.501, 0.5408], ["Si", 0.5007, 0.8337, 0.5407], ["Si", 0.5005, 0.3342, 0.5403], ["Si", 0.6672, 0.6677, 0.5404], ["Si", 0.8335, 0.9996, 0.5403], ["Si", 0.6669, 0.1671, 0.5402], ["Si", 0.8334, 0.5005, 0.5408], ["Si", 1.0, 0.8339, 0.5404], ["Si", 0.0007, 0.3336, 0.5405], ["C", 0.1667, 0.5, 0.5267], ["C", 0.3333, 0.8333, 0.5267], ["C", 0.1667, 1.0, 0.5267], ["C", 0.3333, 0.3333, 0.5267], ["C", 0.5, 0.6667, 0.5267], ["C", 0.5, 0.1667, 0.5267], ["C", 0.6667, 0.5, 0.5267], ["C", 0.8333, 0.8333, 0.5267], ["C", 0.6667, 1.0, 0.5267], ["C", 0.8333, 0.3333, 0.5267], ["C", 0.0, 0.6667, 0.5267], ["C", 0.0, 0.1667, 0.5267], ["Si", 0.1667, 0.5, 0.4856], ["Si", 0.3333, 0.8333, 0.4856], ["Si", 0.1667, 1.0, 0.4856], ["Si", 0.3333, 0.3333, 0.4856], ["Si", 0.5, 0.6667, 0.4856], ["Si", 0.5, 0.1667, 0.4856], ["Si", 0.6667, 0.5, 0.4856], ["Si", 0.8333, 0.8333, 0.4856], ["Si", 0.6667, 1.0, 0.4856], ["Si", 0.8333, 0.3333, 0.4856], ["Si", 0.0, 0.6667, 0.4856], ["Si", 0.0, 0.1667, 0.4856], ["C", 0.1667, 0.6667, 0.4719], ["C", 0.3333, 0.0, 0.4719], ["C", 0.1667, 0.1667, 0.4719], ["C", 0.3333, 0.5, 0.4719], ["C", 0.5, 0.8333, 0.4719], ["C", 0.5, 0.3333, 0.4719], ["C", 0.6667, 0.6667, 0.4719], ["C", 0.8333, 0.0, 0.4719], ["C", 0.6667, 0.1667, 0.4719], ["C", 0.8333, 0.5, 0.4719], ["C", 0.0, 0.8333, 0.4719], ["C", 0.0, 0.3333, 0.4719], ["Si", 0.1667, 0.6667, 0.4309], ["Si", 0.3333, 0.0, 0.4309], ["Si", 0.1667, 0.1667, 0.4309], ["Si", 0.3333, 0.5, 0.4309], ["Si", 0.5, 0.8333, 0.4309], ["Si", 0.5, 0.3333, 0.4309], ["Si", 0.6667, 0.6667, 0.4309], ["Si", 0.8333, 0.0, 0.4309], ["Si", 0.6667, 0.1667, 0.4309], ["Si", 0.8333, 0.5, 0.4309], ["Si", 0.0, 0.8333, 0.4309], ["Si", 0.0, 0.3333, 0.4309], ["C", 1.0, 0.5, 0.4174], ["C", 0.1667, 0.8333, 0.4174], ["C", 0.0, 0.0, 0.4174], ["C", 0.1667, 0.3333, 0.4174], ["C", 0.3333, 0.6667, 0.4174], ["C", 0.3333, 0.1667, 0.4174], ["C", 0.5, 0.5, 0.4174], ["C", 0.6667, 0.8333, 0.4174], ["C", 0.5, 1.0, 0.4174], ["C", 0.6667, 0.3333, 0.4174], ["C", 0.8333, 0.6667, 0.4174], ["C", 0.8333, 0.1667, 0.4174], ["Si", 1.0, 0.5, 0.3762], ["Si", 0.1667, 0.8333, 0.3762], ["Si", 0.0, 0.0, 0.3762], ["Si", 0.1667, 0.3333, 0.3762], ["Si", 0.3333, 0.6667, 0.3762], ["Si", 0.3333, 0.1667, 0.3762], ["Si", 0.5, 0.5, 0.3762], ["Si", 0.6667, 0.8333, 0.3762], ["Si", 0.5, 1.0, 0.3762], ["Si", 0.6667, 0.3333, 0.3762], ["Si", 0.8333, 0.6667, 0.3762], ["Si", 0.8333, 0.1667, 0.3762], ["C", 0.1667, 0.6667, 0.3626], ["C", 0.3333, 0.0, 0.3626], ["C", 0.1667, 0.1667, 0.3626], ["C", 0.3333, 0.5, 0.3626], ["C", 0.5, 0.8333, 0.3626], ["C", 0.5, 0.3333, 0.3626], ["C", 0.6667, 0.6667, 0.3626], ["C", 0.8333, 0.0, 0.3626], ["C", 0.6667, 0.1667, 0.3626], ["C", 0.8333, 0.5, 0.3626], ["C", 0.0, 0.8333, 0.3626], ["C", 0.0, 0.3333, 0.3626], ["H", 0.1667, 0.6667, 0.3393], ["H", 0.3333, 0.0, 0.3393], ["H", 0.1667, 0.1667, 0.3393], ["H", 0.3333, 0.5, 0.3393], ["H", 0.5, 0.8333, 0.3393], ["H", 0.5, 0.3333, 0.3393], ["H", 0.6667, 0.6667, 0.3393], ["H", 0.8333, 0.0, 0.3393], ["H", 0.6667, 0.1667, 0.3393], ["H", 0.8333, 0.5, 0.3393], ["H", 0.0, 0.8333, 0.3393], ["H", 0.0, 0.3333, 0.3393], ["Si", 0.0016, 0.5047, 0.9995], ["Si", 0.1632, 0.8381, 0.9986], ["Si", 0.9966, 0.0047, 0.0011], ["Si", 0.1673, 0.3415, 0.9988], ["Si", 0.3315, 0.669, 0.0012], ["Si", 0.3343, 0.1707, 0.9998], ["Si", 0.5058, 0.5058, 0.9987], ["Si", 0.6585, 0.8359, 0.9985], ["Si", 0.4969, 0.0023, 0.0002], ["Si", 0.6698, 0.3419, 0.9988], ["Si", 0.8345, 0.6729, 0.0024], ["Si", 0.8322, 0.1741, 0.9986], ["C", 0.1654, 0.6714, 0.0133], ["C", 0.3311, 0.0028, 0.0133], ["C", 0.1666, 0.1723, 0.0125], ["C", 0.3364, 0.5033, 0.0131], ["C", 0.497, 0.8366, 0.0143], ["C", 0.5016, 0.3376, 0.0128], ["C", 0.6663, 0.6732, 0.0136], ["C", 0.8279, 0.0039, 0.0123], ["C", 0.6649, 0.1715, 0.0125], ["C", 0.835, 0.5046, 0.0139], ["C", 0.0001, 0.8394, 0.0146], ["C", 0.9996, 0.3367, 0.0134], ["Si", 0.1662, 0.6676, 0.0544], ["Si", 0.3327, 0.0001, 0.0544], ["Si", 0.1668, 0.168, 0.0542], ["Si", 0.3341, 0.5002, 0.0543], ["Si", 0.4997, 0.8339, 0.0548], ["Si", 0.5005, 0.3341, 0.0542], ["Si", 0.6661, 0.668, 0.0546], ["Si", 0.8318, 0.0005, 0.0541], ["Si", 0.6665, 0.1678, 0.0541], ["Si", 0.8337, 0.5003, 0.0547], ["Si", 0.0005, 0.8344, 0.055], ["Si", 0.9999, 0.3337, 0.0543], ["C", 0.1667, 0.5, 0.0682], ["C", 0.3333, 0.8333, 0.0682], ["C", 0.1667, 1.0, 0.0682], ["C", 0.3333, 0.3333, 0.0682], ["C", 0.5, 0.6667, 0.0682], ["C", 0.5, 0.1667, 0.0682], ["C", 0.6667, 0.5, 0.0682], ["C", 0.8333, 0.8333, 0.0682], ["C", 0.6667, 1.0, 0.0682], ["C", 0.8333, 0.3333, 0.0682], ["C", 0.0, 0.6667, 0.0682], ["C", 0.0, 0.1667, 0.0682], ["Si", 0.1667, 0.5, 0.1093], ["Si", 0.3333, 0.8333, 0.1093], ["Si", 0.1667, 1.0, 0.1093], ["Si", 0.3333, 0.3333, 0.1093], ["Si", 0.5, 0.6667, 0.1093], ["Si", 0.5, 0.1667, 0.1093], ["Si", 0.6667, 0.5, 0.1093], ["Si", 0.8333, 0.8333, 0.1093], ["Si", 0.6667, 1.0, 0.1093], ["Si", 0.8333, 0.3333, 0.1093], ["Si", 0.0, 0.6667, 0.1093], ["Si", 0.0, 0.1667, 0.1093], ["C", 0.1667, 0.6667, 0.123], ["C", 0.3333, 0.0, 0.123], ["C", 0.1667, 0.1667, 0.123], ["C", 0.3333, 0.5, 0.123], ["C", 0.5, 0.8333, 0.123], ["C", 0.5, 0.3333, 0.123], ["C", 0.6667, 0.6667, 0.123], ["C", 0.8333, 0.0, 0.123], ["C", 0.6667, 0.1667, 0.123], ["C", 0.8333, 0.5, 0.123], ["C", 0.0, 0.8333, 0.123], ["C", 0.0, 0.3333, 0.123], ["Si", 0.1667, 0.6667, 0.164], ["Si", 0.3333, 0.0, 0.164], ["Si", 0.1667, 0.1667, 0.164], ["Si", 0.3333, 0.5, 0.164], ["Si", 0.5, 0.8333, 0.164], ["Si", 0.5, 0.3333, 0.164], ["Si", 0.6667, 0.6667, 0.164], ["Si", 0.8333, 0.0, 0.164], ["Si", 0.6667, 0.1667, 0.164], ["Si", 0.8333, 0.5, 0.164], ["Si", 0.0, 0.8333, 0.164], ["Si", 0.0, 0.3333, 0.164], ["C", 1.0, 0.5, 0.1775], ["C", 0.1667, 0.8333, 0.1775], ["C", 0.0, 0.0, 0.1775], ["C", 0.1667, 0.3333, 0.1775], ["C", 0.3333, 0.6667, 0.1775], ["C", 0.3333, 0.1667, 0.1775], ["C", 0.5, 0.5, 0.1775], ["C", 0.6667, 0.8333, 0.1775], ["C", 0.5, 1.0, 0.1775], ["C", 0.6667, 0.3333, 0.1775], ["C", 0.8333, 0.6667, 0.1775], ["C", 0.8333, 0.1667, 0.1775], ["Si", 1.0, 0.5, 0.2186], ["Si", 0.1667, 0.8333, 0.2186], ["Si", 0.0, 0.0, 0.2186], ["Si", 0.1667, 0.3333, 0.2186], ["Si", 0.3333, 0.6667, 0.2186], ["Si", 0.3333, 0.1667, 0.2186], ["Si", 0.5, 0.5, 0.2186], ["Si", 0.6667, 0.8333, 0.2186], ["Si", 0.5, 1.0, 0.2186], ["Si", 0.6667, 0.3333, 0.2186], ["Si", 0.8333, 0.6667, 0.2186], ["Si", 0.8333, 0.1667, 0.2186], ["C", 0.1667, 0.6667, 0.2323], ["C", 0.3333, 0.0, 0.2323], ["C", 0.1667, 0.1667, 0.2323], ["C", 0.3333, 0.5, 0.2323], ["C", 0.5, 0.8333, 0.2323], ["C", 0.5, 0.3333, 0.2323], ["C", 0.6667, 0.6667, 0.2323], ["C", 0.8333, 0.0, 0.2323], ["C", 0.6667, 0.1667, 0.2323], ["C", 0.8333, 0.5, 0.2323], ["C", 0.0, 0.8333, 0.2323], ["C", 0.0, 0.3333, 0.2323], ["H", 0.1667, 0.6667, 0.2555], ["H", 0.3333, 0.0, 0.2555], ["H", 0.1667, 0.1667, 0.2555], ["H", 0.3333, 0.5, 0.2555], ["H", 0.5, 0.8333, 0.2555], ["H", 0.5, 0.3333, 0.2555], ["H", 0.6667, 0.6667, 0.2555], ["H", 0.8333, 0.0, 0.2555], ["H", 0.6667, 0.1667, 0.2555], ["H", 0.8333, 0.5, 0.2555], ["H", 0.0, 0.8333, 0.2555], ["H", 0.0, 0.3333, 0.2555], ["N", 0.9629, 0.6507, 0.744], ["O", 0.248, 0.8338, 0.858], ["O", 0.6917, 0.3661, 0.9631], ["O", 0.3127, 0.6824, 0.9148], ["Nb", 0.209, 0.2365, 0.665], ["Nb", 0.7918, 0.3955, 0.8714], ["O", 0.6232, 0.8297, 0.963], ["Nb", 0.9295, 0.2337, 0.7167], ["O", 0.2216, 0.6098, 0.689], ["O", 0.2822, 0.4852, 0.7417], ["O", 0.0336, 0.7093, 0.6797], ["Nb", 0.4977, 0.1744, 0.653], ["O", 0.5657, 0.5679, 0.9055], ["O", 0.4139, 0.2502, 0.6795], ["N", 0.5495, 0.6394, 0.8068], ["O", 0.8303, 0.1511, 0.6295], ["O", 0.2868, 0.3982, 0.6865], ["O", 0.4183, 0.3359, 0.7914], ["O", 0.7504, 0.0717, 0.6888], ["O", 0.6545, 0.3197, 0.6316], ["Nb", 0.0347, 0.8814, 0.6619], ["Nb", 0.5845, 0.9979, 0.7192], ["O", 0.6534, 0.4176, 0.853], ["O", 0.488, 0.0627, 0.687], ["O", 0.7423, 0.5573, 0.6842], ["O", 0.7195, 0.2368, 0.9027], ["O", 0.4875, 0.0199, 0.6296], ["N", 0.0027, 0.4211, 0.9125], ["O", 0.822, 0.2781, 0.8464], ["O", 0.9877, 0.5191, 0.7983], ["Nb", 0.3411, 0.0955, 0.7162], ["O", 0.4716, 0.0607, 0.7401], ["O", 0.1385, 0.005, 0.9131], ["Nb", 0.83, 0.3323, 0.9353], ["O", 0.8391, 0.6835, 0.9668], ["N", 0.0147, 0.5051, 0.6326], ["N", 0.1441, 0.8477, 0.9615], ["N", 0.1745, 0.0345, 0.683], ["O", 0.8329, 0.7542, 0.9177], ["Nb", 0.8732, 0.5351, 0.7096], ["O", 0.3878, 0.9535, 0.9133], ["Nb", 0.8275, 0.0114, 0.6557], ["O", 0.7842, 0.4855, 0.9139], ["N", 0.6858, 0.8425, 0.6344], ["O", 0.8387, 0.6859, 0.631], ["O", 0.3409, 0.171, 0.9642], ["O", 0.5386, 0.5169, 0.9636], ["O", 0.8281, 0.193, 0.9629], ["O", 0.4044, 0.416, 0.8498], ["O", 0.3367, 0.1694, 0.6297], ["O", 0.1573, 0.8292, 0.6309], ["Nb", 0.547, 0.4705, 0.8167], ["O", 0.5335, 0.5219, 0.6311], ["O", 0.537, 0.6332, 0.6867], ["Nb", 0.4412, 0.7328, 0.8091], ["O", 0.321, 0.6862, 0.6308], ["O", 0.1881, 0.3266, 0.6303], ["Nb", 0.1507, 0.6522, 0.6533], ["N", 0.0075, 0.0117, 0.6334], ["Nb", 0.7052, 0.1238, 0.8174], ["Nb", 0.4061, 0.4033, 0.8898], ["O", 0.3273, 0.6676, 0.9656], ["Nb", 0.6723, 0.6541, 0.6594], ["O", 0.0758, 0.7987, 0.8039], ["Nb", 0.2326, 0.2649, 0.7685], ["Nb", 0.1433, 0.5055, 0.7768], ["O", 0.5567, 0.0565, 0.852], ["O", 0.0167, 0.1858, 0.6802], ["Nb", 0.8099, 0.4287, 0.7738], ["O", 0.58, 0.8916, 0.9046], ["N", 0.4888, 0.8051, 0.7205], ["Nb", 0.0318, 0.8333, 0.7638], ["O", 0.9252, 0.3993, 0.6963], ["O", 0.7253, 0.3982, 0.7348], ["O", 0.9728, 0.3885, 0.7504], ["O", 0.5568, 0.9306, 0.8024], ["O", 0.4613, 0.7623, 0.8523], ["N", 0.1109, 0.0748, 0.7817], ["O", 0.7716, 0.0895, 0.7423], ["Nb", 0.3632, 0.5937, 0.7088], ["O", 0.2499, 0.4013, 0.9076], ["Nb", 0.0056, 0.8713, 0.941], ["Nb", 0.9224, 0.0456, 0.7692], ["O", 0.0065, 0.5, 0.9639], ["Nb", 0.6973, 0.5733, 0.9345], ["Nb", 0.3312, 0.0861, 0.9273], ["O", 0.8474, 0.0804, 0.805], ["Nb", 0.1762, 0.498, 0.9331], ["O", 0.8496, 0.8498, 0.6777], ["O", 0.323, 0.6922, 0.775], ["O", 0.1701, 0.3639, 0.9637], ["O", 0.956, 0.5804, 0.8598], ["O", 0.7269, 0.5177, 0.7957], ["O", 0.1849, 0.9425, 0.7363], ["Nb", 0.446, 0.8982, 0.8739], ["O", 0.2256, 0.6187, 0.8237], ["N", 0.6975, 0.2412, 0.7895], ["N", 0.1658, 0.3655, 0.7936], ["N", 0.8681, 0.8561, 0.7594], ["Nb", 0.1054, 0.6923, 0.8333], ["N", 0.0543, 0.1977, 0.7391], ["O", 0.3509, 0.2472, 0.7355], ["Nb", 0.4736, 0.8365, 0.9385], ["N", 0.4209, 0.2428, 0.9029], ["O", 0.4871, 0.99, 0.9644], ["O", 0.9821, 0.9985, 0.9654]]}, "structure_after_r2scan": {"lattice_angstrom": [[9.228, 5.328, 0.0], [-9.228, 5.328, 0.0], [0.0, 0.0, 46.068]], "sites_fractional": [["Si", 0.9998, 0.4952, 0.5951], ["Si", 0.1643, 0.8303, 0.5939], ["Si", 0.0014, 0.9994, 0.5958], ["Si", 0.17, 0.3297, 0.5957], ["Si", 0.3323, 0.6673, 0.5952], ["Si", 0.3322, 0.1642, 0.5935], ["Si", 0.5058, 0.5019, 0.5956], ["Si", 0.6682, 0.8309, 0.5964], ["Si", 0.498, 0.9981, 0.5939], ["Si", 0.6663, 0.3299, 0.5952], ["Si", 0.8346, 0.667, 0.5955], ["Si", 0.8341, 0.1622, 0.5945], ["C", 0.1655, 0.6647, 0.5807], ["C", 0.3315, 0.9973, 0.5807], ["C", 0.1671, 0.1644, 0.5809], ["C", 0.3359, 0.5002, 0.5828], ["C", 0.5014, 0.8325, 0.5822], ["C", 0.5007, 0.3322, 0.5817], ["C", 0.6686, 0.6665, 0.5812], ["C", 0.834, 0.9969, 0.5812], ["C", 0.6676, 0.165, 0.5815], ["C", 0.8325, 0.4976, 0.5824], ["C", 0.0001, 0.8327, 0.5813], ["C", 0.0018, 0.3297, 0.5819], ["Si", 0.1662, 0.6663, 0.5401], ["Si", 0.3325, 0.9992, 0.5399], ["Si", 0.1662, 0.1659, 0.5402], ["Si", 0.3339, 0.5001, 0.5409], ["Si", 0.5006, 0.8331, 0.5406], ["Si", 0.5003, 0.3336, 0.5404], ["Si", 0.6671, 0.667, 0.5404], ["Si", 0.8334, 0.9989, 0.5404], ["Si", 0.667, 0.1665, 0.5403], ["Si", 0.8329, 0.4995, 0.5407], ["Si", 0.9997, 0.8333, 0.5403], ["Si", 0.0006, 0.3326, 0.5406], ["C", 0.1667, 0.5, 0.5267], ["C", 0.3333, 0.8333, 0.5267], ["C", 0.1667, 1.0, 0.5267], ["C", 0.3333, 0.3333, 0.5267], ["C", 0.5, 0.6667, 0.5267], ["C", 0.5, 0.1667, 0.5267], ["C", 0.6667, 0.5, 0.5267], ["C", 0.8333, 0.8333, 0.5267], ["C", 0.6667, 1.0, 0.5267], ["C", 0.8333, 0.3333, 0.5267], ["C", 0.0, 0.6667, 0.5267], ["C", 0.0, 0.1667, 0.5267], ["Si", 0.1667, 0.5, 0.4856], ["Si", 0.3333, 0.8333, 0.4856], ["Si", 0.1667, 1.0, 0.4856], ["Si", 0.3333, 0.3333, 0.4856], ["Si", 0.5, 0.6667, 0.4856], ["Si", 0.5, 0.1667, 0.4856], ["Si", 0.6667, 0.5, 0.4856], ["Si", 0.8333, 0.8333, 0.4856], ["Si", 0.6667, 1.0, 0.4856], ["Si", 0.8333, 0.3333, 0.4856], ["Si", 0.0, 0.6667, 0.4856], ["Si", 0.0, 0.1667, 0.4856], ["C", 0.1667, 0.6667, 0.4719], ["C", 0.3333, 0.0, 0.4719], ["C", 0.1667, 0.1667, 0.4719], ["C", 0.3333, 0.5, 0.4719], ["C", 0.5, 0.8333, 0.4719], ["C", 0.5, 0.3333, 0.4719], ["C", 0.6667, 0.6667, 0.4719], ["C", 0.8333, 0.0, 0.4719], ["C", 0.6667, 0.1667, 0.4719], ["C", 0.8333, 0.5, 0.4719], ["C", 0.0, 0.8333, 0.4719], ["C", 0.0, 0.3333, 0.4719], ["Si", 0.1667, 0.6667, 0.4309], ["Si", 0.3333, 0.0, 0.4309], ["Si", 0.1667, 0.1667, 0.4309], ["Si", 0.3333, 0.5, 0.4309], ["Si", 0.5, 0.8333, 0.4309], ["Si", 0.5, 0.3333, 0.4309], ["Si", 0.6667, 0.6667, 0.4309], ["Si", 0.8333, 0.0, 0.4309], ["Si", 0.6667, 0.1667, 0.4309], ["Si", 0.8333, 0.5, 0.4309], ["Si", 0.0, 0.8333, 0.4309], ["Si", 0.0, 0.3333, 0.4309], ["C", 1.0, 0.5, 0.4174], ["C", 0.1667, 0.8333, 0.4174], ["C", 0.0, 0.0, 0.4174], ["C", 0.1667, 0.3333, 0.4174], ["C", 0.3333, 0.6667, 0.4174], ["C", 0.3333, 0.1667, 0.4174], ["C", 0.5, 0.5, 0.4174], ["C", 0.6667, 0.8333, 0.4174], ["C", 0.5, 1.0, 0.4174], ["C", 0.6667, 0.3333, 0.4174], ["C", 0.8333, 0.6667, 0.4174], ["C", 0.8333, 0.1667, 0.4174], ["Si", 1.0, 0.5, 0.3762], ["Si", 0.1667, 0.8333, 0.3762], ["Si", 0.0, 0.0, 0.3762], ["Si", 0.1667, 0.3333, 0.3762], ["Si", 0.3333, 0.6667, 0.3762], ["Si", 0.3333, 0.1667, 0.3762], ["Si", 0.5, 0.5, 0.3762], ["Si", 0.6667, 0.8333, 0.3762], ["Si", 0.5, 1.0, 0.3762], ["Si", 0.6667, 0.3333, 0.3762], ["Si", 0.8333, 0.6667, 0.3762], ["Si", 0.8333, 0.1667, 0.3762], ["C", 0.1667, 0.6667, 0.3626], ["C", 0.3333, 0.0, 0.3626], ["C", 0.1667, 0.1667, 0.3626], ["C", 0.3333, 0.5, 0.3626], ["C", 0.5, 0.8333, 0.3626], ["C", 0.5, 0.3333, 0.3626], ["C", 0.6667, 0.6667, 0.3626], ["C", 0.8333, 0.0, 0.3626], ["C", 0.6667, 0.1667, 0.3626], ["C", 0.8333, 0.5, 0.3626], ["C", 0.0, 0.8333, 0.3626], ["C", 0.0, 0.3333, 0.3626], ["H", 0.1667, 0.6667, 0.3393], ["H", 0.3333, 0.0, 0.3393], ["H", 0.1667, 0.1667, 0.3393], ["H", 0.3333, 0.5, 0.3393], ["H", 0.5, 0.8333, 0.3393], ["H", 0.5, 0.3333, 0.3393], ["H", 0.6667, 0.6667, 0.3393], ["H", 0.8333, 0.0, 0.3393], ["H", 0.6667, 0.1667, 0.3393], ["H", 0.8333, 0.5, 0.3393], ["H", 0.0, 0.8333, 0.3393], ["H", 0.0, 0.3333, 0.3393], ["Si", 0.0006, 0.4998, 0.9992], ["Si", 0.1637, 0.8351, 0.9989], ["Si", 0.9959, 0.0003, 0.0008], ["Si", 0.1669, 0.3365, 0.9993], ["Si", 0.3314, 0.6648, 0.0011], ["Si", 0.3337, 0.167, 0.0003], ["Si", 0.507, 0.5026, 0.9984], ["Si", 0.6593, 0.8339, 0.9991], ["Si", 0.495, 0.9991, 0.9998], ["Si", 0.6696, 0.3386, 0.9991], ["Si", 0.8347, 0.669, 0.0024], ["Si", 0.8321, 0.1691, 0.9998], ["C", 0.1652, 0.6675, 0.0129], ["C", 0.3311, 0.9998, 0.0137], ["C", 0.1657, 0.1681, 0.0126], ["C", 0.337, 0.5002, 0.0129], ["C", 0.4961, 0.834, 0.014], ["C", 0.5014, 0.3348, 0.0129], ["C", 0.6669, 0.6707, 0.0134], ["C", 0.8288, 0.0005, 0.0128], ["C", 0.664, 0.1677, 0.0125], ["C", 0.835, 0.5013, 0.0139], ["C", 1.0, 0.8361, 0.0146], ["C", 0.9996, 0.3337, 0.0137], ["Si", 0.166, 0.6669, 0.0543], ["Si", 0.3327, 0.9994, 0.0545], ["Si", 0.1664, 0.167, 0.0542], ["Si", 0.3344, 0.4997, 0.0542], ["Si", 0.4992, 0.8335, 0.0548], ["Si", 0.5005, 0.3337, 0.0542], ["Si", 0.6662, 0.6675, 0.0545], ["Si", 0.832, 0.9998, 0.0543], ["Si", 0.6658, 0.1669, 0.0541], ["Si", 0.8338, 0.4997, 0.0547], ["Si", 0.0004, 0.8339, 0.055], ["Si", 0.9999, 0.3334, 0.0544], ["C", 0.1667, 0.5, 0.0682], ["C", 0.3333, 0.8333, 0.0682], ["C", 0.1667, 1.0, 0.0682], ["C", 0.3333, 0.3333, 0.0682], ["C", 0.5, 0.6667, 0.0682], ["C", 0.5, 0.1667, 0.0682], ["C", 0.6667, 0.5, 0.0682], ["C", 0.8333, 0.8333, 0.0682], ["C", 0.6667, 1.0, 0.0682], ["C", 0.8333, 0.3333, 0.0682], ["C", 0.0, 0.6667, 0.0682], ["C", 0.0, 0.1667, 0.0682], ["Si", 0.1667, 0.5, 0.1093], ["Si", 0.3333, 0.8333, 0.1093], ["Si", 0.1667, 1.0, 0.1093], ["Si", 0.3333, 0.3333, 0.1093], ["Si", 0.5, 0.6667, 0.1093], ["Si", 0.5, 0.1667, 0.1093], ["Si", 0.6667, 0.5, 0.1093], ["Si", 0.8333, 0.8333, 0.1093], ["Si", 0.6667, 1.0, 0.1093], ["Si", 0.8333, 0.3333, 0.1093], ["Si", 0.0, 0.6667, 0.1093], ["Si", 0.0, 0.1667, 0.1093], ["C", 0.1667, 0.6667, 0.123], ["C", 0.3333, 0.0, 0.123], ["C", 0.1667, 0.1667, 0.123], ["C", 0.3333, 0.5, 0.123], ["C", 0.5, 0.8333, 0.123], ["C", 0.5, 0.3333, 0.123], ["C", 0.6667, 0.6667, 0.123], ["C", 0.8333, 0.0, 0.123], ["C", 0.6667, 0.1667, 0.123], ["C", 0.8333, 0.5, 0.123], ["C", 0.0, 0.8333, 0.123], ["C", 0.0, 0.3333, 0.123], ["Si", 0.1667, 0.6667, 0.164], ["Si", 0.3333, 0.0, 0.164], ["Si", 0.1667, 0.1667, 0.164], ["Si", 0.3333, 0.5, 0.164], ["Si", 0.5, 0.8333, 0.164], ["Si", 0.5, 0.3333, 0.164], ["Si", 0.6667, 0.6667, 0.164], ["Si", 0.8333, 0.0, 0.164], ["Si", 0.6667, 0.1667, 0.164], ["Si", 0.8333, 0.5, 0.164], ["Si", 0.0, 0.8333, 0.164], ["Si", 0.0, 0.3333, 0.164], ["C", 1.0, 0.5, 0.1775], ["C", 0.1667, 0.8333, 0.1775], ["C", 0.0, 0.0, 0.1775], ["C", 0.1667, 0.3333, 0.1775], ["C", 0.3333, 0.6667, 0.1775], ["C", 0.3333, 0.1667, 0.1775], ["C", 0.5, 0.5, 0.1775], ["C", 0.6667, 0.8333, 0.1775], ["C", 0.5, 1.0, 0.1775], ["C", 0.6667, 0.3333, 0.1775], ["C", 0.8333, 0.6667, 0.1775], ["C", 0.8333, 0.1667, 0.1775], ["Si", 1.0, 0.5, 0.2186], ["Si", 0.1667, 0.8333, 0.2186], ["Si", 0.0, 0.0, 0.2186], ["Si", 0.1667, 0.3333, 0.2186], ["Si", 0.3333, 0.6667, 0.2186], ["Si", 0.3333, 0.1667, 0.2186], ["Si", 0.5, 0.5, 0.2186], ["Si", 0.6667, 0.8333, 0.2186], ["Si", 0.5, 1.0, 0.2186], ["Si", 0.6667, 0.3333, 0.2186], ["Si", 0.8333, 0.6667, 0.2186], ["Si", 0.8333, 0.1667, 0.2186], ["C", 0.1667, 0.6667, 0.2323], ["C", 0.3333, 0.0, 0.2323], ["C", 0.1667, 0.1667, 0.2323], ["C", 0.3333, 0.5, 0.2323], ["C", 0.5, 0.8333, 0.2323], ["C", 0.5, 0.3333, 0.2323], ["C", 0.6667, 0.6667, 0.2323], ["C", 0.8333, 0.0, 0.2323], ["C", 0.6667, 0.1667, 0.2323], ["C", 0.8333, 0.5, 0.2323], ["C", 0.0, 0.8333, 0.2323], ["C", 0.0, 0.3333, 0.2323], ["H", 0.1667, 0.6667, 0.2555], ["H", 0.3333, 0.0, 0.2555], ["H", 0.1667, 0.1667, 0.2555], ["H", 0.3333, 0.5, 0.2555], ["H", 0.5, 0.8333, 0.2555], ["H", 0.5, 0.3333, 0.2555], ["H", 0.6667, 0.6667, 0.2555], ["H", 0.8333, 0.0, 0.2555], ["H", 0.6667, 0.1667, 0.2555], ["H", 0.8333, 0.5, 0.2555], ["H", 0.0, 0.8333, 0.2555], ["H", 0.0, 0.3333, 0.2555], ["N", 0.9722, 0.6123, 0.7422], ["O", 0.2332, 0.7754, 0.8567], ["O", 0.6924, 0.3613, 0.9632], ["O", 0.3046, 0.6609, 0.9135], ["Nb", 0.2021, 0.2148, 0.6642], ["Nb", 0.7838, 0.3455, 0.8727], ["O", 0.6258, 0.8308, 0.9638], ["Nb", 0.9261, 0.1949, 0.7192], ["O", 0.2098, 0.5896, 0.6866], ["O", 0.2426, 0.4649, 0.7379], ["O", 0.0262, 0.6912, 0.6788], ["Nb", 0.4945, 0.1615, 0.653], ["O", 0.5707, 0.535, 0.9046], ["O", 0.4089, 0.2301, 0.6807], ["N", 0.533, 0.5714, 0.8079], ["O", 0.8296, 0.1425, 0.63], ["O", 0.2844, 0.3783, 0.6855], ["O", 0.4035, 0.262, 0.7942], ["O", 0.7438, 0.046, 0.6892], ["O", 0.6484, 0.3097, 0.6316], ["Nb", 0.0264, 0.8617, 0.6614], ["Nb", 0.5761, 0.9715, 0.7192], ["O", 0.643, 0.3614, 0.854], ["O", 0.4848, 0.0451, 0.6867], ["O", 0.7366, 0.533, 0.6838], ["O", 0.7136, 0.2054, 0.9058], ["O", 0.4839, 0.0101, 0.6293], ["N", 0.9999, 0.3912, 0.9122], ["O", 0.8082, 0.2192, 0.8489], ["O", 0.9768, 0.4688, 0.798], ["Nb", 0.3361, 0.0716, 0.7152], ["O", 0.4664, 0.0372, 0.7398], ["O", 0.1451, 0.988, 0.9138], ["Nb", 0.8322, 0.3178, 0.9367], ["O", 0.8437, 0.674, 0.9668], ["N", 0.0079, 0.4951, 0.632], ["N", 0.1492, 0.8459, 0.9616], ["N", 0.1692, 0.0124, 0.683], ["O", 0.8365, 0.7327, 0.9175], ["Nb", 0.8676, 0.5008, 0.7094], ["O", 0.3887, 0.9252, 0.9127], ["Nb", 0.8229, 0.9972, 0.6553], ["O", 0.7867, 0.4624, 0.9132], ["N", 0.6826, 0.8327, 0.6342], ["O", 0.8383, 0.6777, 0.6309], ["O", 0.3397, 0.1619, 0.965], ["O", 0.5432, 0.5125, 0.9633], ["O", 0.8276, 0.1807, 0.9641], ["O", 0.3971, 0.3588, 0.8513], ["O", 0.3351, 0.1612, 0.6299], ["O", 0.1543, 0.8216, 0.6305], ["Nb", 0.5357, 0.4053, 0.8183], ["O", 0.5336, 0.5128, 0.6311], ["O", 0.5324, 0.6177, 0.6863], ["Nb", 0.4337, 0.6741, 0.8114], ["O", 0.3198, 0.6798, 0.6303], ["O", 0.1837, 0.3157, 0.6307], ["Nb", 0.1465, 0.642, 0.6518], ["N", 0.0081, 0.0033, 0.6337], ["Nb", 0.6949, 0.0672, 0.8194], ["Nb", 0.406, 0.368, 0.8915], ["O", 0.3288, 0.6586, 0.9651], ["Nb", 0.6705, 0.6364, 0.6605], ["O", 0.0707, 0.7483, 0.8019], ["Nb", 0.2225, 0.2009, 0.7716], ["Nb", 0.1409, 0.4638, 0.777], ["O", 0.54, 0.9923, 0.853], ["O", 0.0134, 0.1618, 0.6814], ["Nb", 0.796, 0.3693, 0.7743], ["O", 0.5697, 0.8438, 0.9051], ["N", 0.4674, 0.7785, 0.7191], ["Nb", 0.0299, 0.7928, 0.7626], ["O", 0.9221, 0.3661, 0.6986], ["O", 0.7213, 0.3627, 0.7353], ["O", 0.9551, 0.3309, 0.7531], ["O", 0.5555, 0.8704, 0.8052], ["O", 0.4409, 0.6957, 0.8544], ["N", 0.0908, 0.0156, 0.7847], ["O", 0.762, 0.0426, 0.7428], ["Nb", 0.3471, 0.5715, 0.7066], ["O", 0.2549, 0.3805, 0.9087], ["Nb", 0.0053, 0.8614, 0.9409], ["Nb", 0.9077, 0.9917, 0.7695], ["O", 0.0026, 0.489, 0.9635], ["Nb", 0.7021, 0.5518, 0.935], ["Nb", 0.3324, 0.0542, 0.9312], ["O", 0.8389, 0.0301, 0.8058], ["Nb", 0.1753, 0.4765, 0.9322], ["O", 0.8438, 0.8327, 0.6778], ["O", 0.3257, 0.6468, 0.7767], ["O", 0.1679, 0.3519, 0.9642], ["O", 0.9446, 0.5268, 0.858], ["O", 0.7159, 0.4592, 0.7966], ["O", 0.1799, 0.9132, 0.7355], ["Nb", 0.4236, 0.835, 0.875], ["O", 0.2107, 0.5588, 0.8229], ["N", 0.6854, 0.1844, 0.7913], ["N", 0.1665, 0.3205, 0.7917], ["N", 0.8603, 0.8063, 0.7576], ["Nb", 0.0911, 0.6364, 0.8315], ["N", 0.0452, 0.147, 0.7409], ["O", 0.3411, 0.2179, 0.7362], ["Nb", 0.4706, 0.8211, 0.939], ["N", 0.4246, 0.2151, 0.9073], ["O", 0.4777, 0.9853, 0.9635], ["O", 0.979, 0.9879, 0.965]]}, "definitions": "The barrier for holes is the channel's valence edge less the insulator's, and that for electrons is the insulator's conduction edge less the channel's. By our own rule, the glass's valence edge passes over one filled level for every 20 anions, which in oxides usually puts it 0.2 to 0.7 eV under the highest, and with nitrogen can put it further. Its conduction edge passes over up to as many empty levels that are spread over fewer than ten atoms.", "run_times": ["r²SCAN and HSE06 on the channel's crystal (8 atoms): 8 s on 16 vCPUs (Intel Xeon).", "melt, quench and vibrations of the glass with PET-MAD, 6 runs (101 atoms): 862 to 1,415 s each on 4 vCPUs (AMD EPYC, Intel Xeon).", "r²SCAN relaxation of the glass in the DFT code, 6 runs (101 atoms): 266 to 658 s each on 16 vCPUs (AMD EPYC).", "levels of the glass in the DFT code, once with HSE06 and twice with dielectric-dependent PBE0, 6 runs (101 atoms): 251 to 495 s each on 16 vCPUs (AMD EPYC, Intel Xeon).", "melt and quench of the insulator on the channel with PET-MAD, 10 runs (274 atoms): 786 to 1,863 s each on 16 vCPUs (AMD EPYC, Intel Xeon).", "r²SCAN relaxation of the stack in the DFT code, 10 runs (370 atoms): 234 to 941 s each on 16 vCPUs (AMD EPYC, Intel Xeon)."]}